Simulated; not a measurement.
{"material": "amorphous HfTiO₄", "nominal_atomic_percent": {"Hf": 16.67, "O": 66.67, "Ti": 16.67}, "how_its_cells_were_made": "The learned potential PET-MAD-S 1.6 cooled 6 melts of about 102 atoms (starting temperature 3600 to 4200 K) at 78 to 270 K/ps, with its pressure corrected to DFT's, to 45% of their starting temperature, and then to 300 K in a few ps. VASP, in r²SCAN+rVV10 without spin, then relaxed each glass's atoms and volume at 0 K. Springs kept the hot anions from pairing. So fast a quench leaves more disorder than a real glass has, and the composition may really crystallise or unmix.", "cell": "Number 2 of 6. One cell's values scatter about the glass's.", "atoms_in_the_cell": {"Hf": 17, "O": 68, "Ti": 17}, "structure": {"method": "A learned potential's quench, last relaxed in r²SCAN+rVV10 by our DFT code.", "cubic_cell_side_angstrom": 10.62, "positions_angstrom": {"Hf": [[7.89, 3.25, 9.89], [10.42, 9.53, 0.87], [3.08, 10.44, 9.59], [0.05, 4.29, 8.21], [3.06, 3.46, 2.84], [6.41, 1.57, 4.84], [5.42, 1.97, 8.06], [8.84, 4.17, 4.67], [7.6, 9.91, 2.74], [1.3, 4.88, 0.62], [6.46, 7.98, 0.46], [10.19, 2.04, 2.34], [3.37, 6.51, 4.75], [6.83, 4.3, 2.2], [5.86, 4.59, 6.2], [9.17, 6.41, 10.57], [5.4, 1.04, 1.03]], "O": [[2.19, 6.81, 0.76], [1.79, 7.71, 5.23], [6.29, 9.23, 8.64], [10.11, 6.14, 4.56], [4.1, 8.19, 6.26], [3.68, 7.09, 2.79], [6.68, 8.45, 5.79], [3.93, 1.61, 2.42], [7.83, 5.29, 6.11], [1.02, 8.23, 7.63], [8.93, 7.64, 6.9], [1.05, 3.35, 9.8], [3.02, 8.56, 8.81], [0.26, 5.75, 9.71], [10.43, 8.03, 10.11], [1.41, 0.66, 8.94], [6.09, 6.04, 1.2], [0.58, 5.79, 7.02], [0.33, 1.26, 6.19], [6.03, 6.09, 7.67], [4.84, 0.17, 4.66], [1.8, 9.19, 0.25], [8.53, 7.96, 1.35], [0.68, 0.56, 3.51], [0.73, 0.82, 0.88], [2.55, 5.91, 9.0], [6.73, 10.01, 0.73], [6.5, 1.02, 2.8], [4.3, 3.61, 8.53], [0.23, 8.44, 2.68], [2.27, 10.26, 5.44], [3.23, 4.44, 0.9], [10.0, 3.62, 6.4], [4.48, 1.3, 9.79], [8.74, 5.04, 8.76], [4.03, 10.07, 0.83], [10.32, 5.86, 1.67], [9.4, 2.44, 0.43], [1.77, 3.49, 7.19], [1.2, 3.31, 1.92], [6.65, 3.7, 4.34], [4.81, 4.5, 2.66], [6.27, 0.49, 6.77], [4.49, 7.67, 0.42], [7.62, 7.28, 9.57], [3.84, 5.24, 6.32], [6.18, 8.31, 2.75], [10.62, 3.14, 4.13], [8.72, 10.53, 7.31], [5.14, 2.66, 6.11], [7.08, 1.28, 9.34], [8.19, 2.29, 5.58], [5.48, 6.17, 4.74], [8.1, 4.78, 0.57], [7.82, 10.6, 4.68], [2.72, 9.56, 3.04], [2.44, 4.94, 4.04], [6.81, 3.39, 8.05], [6.38, 2.88, 0.71], [7.88, 5.87, 3.33], [9.22, 0.12, 2.09], [3.87, 10.45, 7.59], [2.63, 2.26, 4.54], [10.3, 9.18, 5.39], [8.44, 8.29, 3.99], [8.56, 3.23, 2.81], [9.55, 2.42, 8.57], [9.36, 10.45, 9.97]], "Ti": [[5.48, 9.45, 6.99], [0.14, 7.27, 6.23], [9.35, 1.71, 6.83], [8.51, 9.26, 5.8], [7.74, 6.33, 7.73], [3.11, 8.55, 1.5], [1.6, 7.53, 9.52], [4.23, 5.96, 1.39], [2.6, 9.02, 6.84], [3.1, 4.64, 7.86], [3.29, 0.52, 4.0], [0.24, 1.64, 9.94], [9.64, 6.96, 3.03], [1.1, 2.76, 5.54], [7.84, 10.34, 9.0], [0.99, 9.58, 4.11], [6.76, 7.3, 4.14]]}}, "density": {"method": "The volume that VASP's r²SCAN+rVV10 gave after the learned potential's quench.", "known_error": "It was 4% from the measured density (root mean square) in 45 oxide glasses and dense films.", "g_per_cm3": 6.84}, "thermal_conductivity": {"method": "Calculated by the harmonic theory of Allen and Feldman, in r²SCAN+rVV10 without spin, by our plane-wave PAW DFT code. That relaxed the cell's atoms again at its volume, to 0.003 eV/Å, and found its force constants by perturbation theory, at 500 eV and Γ. They were interpolated to 4×4×4 wavevectors, with the long-ranged forces of the Born charges. A mode's diffusivity sums its couplings to the others by the heat flux, and we gave that sum's delta function a Gaussian's standard deviation of 1.2 meV, which is four spacings of the lower half of the modes. The modes have Bose–Einstein statistics, and the structure is frozen at every temperature. Anharmonicity, the long free paths of sound waves, any electrons' heat and a film's interfaces are left out.", "known_error": "It usually reads low, and it failed its check on films. For about 55 bulk oxide glasses at room temperature, it gave a median 0.8 of the measured value, and 0.65 to 1.1 for eight in ten. About a quarter of those were measured as diffusivities, which we multiplied by our own heat capacities. For 19 oxide and nitride films the median was 0.8 too, but that range was 0.5 to 1.6, and it predicted the changes between one laboratory's films no better than assuming none. In–Zn and In–Ga–Zn oxides read 0.45 to 0.75, and no oxide of Hf or Zr could be checked. Other temperatures are nearly unchecked, and the cold values can be much lower still, as Si₃N₄'s was at 100 K.", "at_300_k_w_per_m_k": 0.932, "along_x_y_and_z_at_300_k_w_per_m_k": [0.964, 0.905, 0.927], "by_temperature_w_per_m_k": {"100 K": 0.406, "150 K": 0.596, "200 K": 0.743, "250 K": 0.852, "300 K": 0.932, "400 K": 1.03, "500 K": 1.09, "600 K": 1.12}}, "dielectric_response": {"method": "Perturbation theory in r²SCAN+rVV10 by our DFT code, on a shifted 2×2×2 mesh, with the ions' part from the harmonic modes at Γ. One soft mode can dominate that part in a cell.", "known_error": "These weren't themselves checked against measurements. In 356 oxide cells both constants were a median 2% above those of a method in VASP, whose static constant erred by about 25% against measured oxides. That one was 1.6 to 1.8 times too high for five of nine films with much La or Zr, and only 0.4 to 0.6 of the four highest measured constants, those of Nb₂O₅, SrTa₂O₆, LaLuO₃ and a bismuth borate.", "electronic_dielectric_constant": 4.91, "static_dielectric_constant": 23.2, "mean_born_charges_e": {"Hf": 5.24, "O": -2.53, "Ti": 4.89}}, "notes_on_the_results": {"remarks": ["1 of the 6 melts showed Bragg peaks at first, and ended amorphous only when cooled again, faster."]}, "run_times": ["r²SCAN+rVV10 relaxation, perturbation theory with a field and Allen–Feldman sums in our DFT code (102 atoms): 653 s on 16 vCPUs (AMD EPYC)."]}